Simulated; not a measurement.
{"material": "amorphous Y₀.₇Al₀.₃O₁.₅ on GaN", "family": "amorphous insulators on GaN and silicon carbide", "design": {"channel": "GaN", "host": "Y", "guest": "Al", "share": 0.3, "nitrogen": 0}, "what": "one cell of amorphous Y₀.₇Al₀.₃O₁.₅", "formula": "Al12Y28O60", "method": "Quenched from the melt with the learned potential PET-MAD, which also gave the vibrations, and relaxed with its cell in r²SCAN (our DFT code). The gap with vibrations is from one snapshot, so its difference from the gap at rest is noisy. A gap is at Γ. It passes over one filled level for every 20 anions, and up to as many empty ones that are spread over fewer than ten atoms. The optical permittivity is from r²SCAN in VASP.", "check_against_measurements": {"summary": "Barriers for holes were compared with 18 photoemission values from three groups, mostly of simple oxides on GaN. A change of insulator within one group's values was 0.63 eV off, against 1.03 eV for predicting no change, but among the metal oxides alone it was hardly better than predicting no change. Barriers for electrons failed the same check (1.6 eV off, no better than no change), and oxynitrides, the interface's own dipole and the other properties are unchecked.", "properties": {"barrier for holes": {"bar": "missed, with an error in a change of 0.63 eV, where 0.5 was allowed and predicting no change gives 1.03", "least_change_taken_as_resolved": "0.65 eV"}}, "failed": {"barrier for electrons": "an error in a change of 1.63 eV, against a bar of 0.50 and 1.60 for predicting no change"}}, "known_limit": "Against 12 measured cases on GaN and SiC, ten of this method's conduction edges were within about 0.8 eV, as often high as low. MgO's was about 3 eV too low, and that of an oxide of Al and Ti 1.5 eV too high. So a change in the barrier for electrons between insulators was no better than predicting none.", "caveats": ["By our own rule, a cell is partly crystallised if its cations' strongest Bragg peak is over half a perfect crystal's. Glassy ones have 0.15 to 0.4 of it, and some lie between.", "The hybrid's gaps of these glasses can miss those of real films by about 2 eV either way. Silica's is 9.9 eV against a measured 8.9 (Afanas'ev and Stesmans, 2000), and MgO's barriers on GaN are 2.3 eV for holes and 0.1 for electrons, against a measured 1.2 and 2.8 (Supardan and colleagues, 2019)."], "quench_ps": 14.1, "partly_crystallised": false, "density_g_cm3": 4.424, "optical_permittivity_zz": 3.465, "gap_ev": {"r2scan": 4.105, "hse06": 5.095, "dielectric_dependent_pbe0": 6.18, "dielectric_dependent_pbe0_with_vibrations": 5.979}, "cations": {"Al": {"anions_around": 4.25, "median_bond_angstrom": 1.78}, "Y": {"anions_around": 6.357, "median_bond_angstrom": 2.295}}, "largest_force_left_ev_angstrom": 0.036, "structure_from_learned_potential": {"lattice_angstrom": [[11.251, 0.0, 0.0], [0.0, 11.251, 0.0], [0.0, 0.0, 11.251]], "sites_fractional": [["Y", 0.2005, 0.1829, 0.3528], ["Y", 0.17, 0.7645, 0.6646], ["O", 0.2588, 0.2761, 0.9253], ["Al", 0.4264, 0.8876, 0.7312], ["Al", 0.6758, 0.9456, 0.6311], ["O", 0.3225, 0.3091, 0.45], ["Y", 0.6295, 0.1129, 0.8274], ["Al", 0.7495, 0.2179, 0.5675], ["O", 0.1779, 0.5056, 0.2636], ["O", 0.8074, 0.2683, 0.4297], ["Y", 0.2824, 0.7382, 0.234], ["O", 0.3628, 0.4385, 0.7814], ["Y", 0.0678, 0.2811, 0.8849], ["Al", 0.9653, 0.2858, 0.4354], ["O", 0.7492, 0.0635, 0.5623], ["O", 0.9057, 0.6091, 0.0697], ["O", 0.7757, 0.1049, 0.2074], ["Y", 0.4191, 0.2509, 0.0509], ["O", 0.0381, 0.0962, 0.819], ["O", 0.7771, 0.679, 0.8723], ["Y", 0.8139, 0.7109, 0.663], ["Y", 0.2638, 0.5089, 0.9397], ["Y", 0.1465, 0.0969, 0.6562], ["O", 0.562, 0.1511, 0.1313], ["O", 0.5368, 0.5435, 0.9399], ["O", 0.6042, 0.6789, 0.1008], ["O", 0.3962, 0.4376, 0.0872], ["O", 0.2174, 0.7696, 0.4362], ["Y", 0.0797, 0.603, 0.4041], ["O", 0.9593, 0.2617, 0.0478], ["Y", 0.9906, 0.6415, 0.8947], ["O", 0.4424, 0.5284, 0.5737], ["Al", 0.0346, 0.4672, 0.6378], ["O", 0.5691, 0.096, 0.3787], ["Al", 0.4662, 0.5893, 0.0809], ["Y", 0.5868, 0.7274, 0.2909], ["Y", 0.2412, 0.8317, 0.9619], ["Y", 0.6473, 0.8142, 0.9442], ["O", 0.7802, 0.7659, 0.2897], ["Y", 0.9216, 0.7911, 0.1538], ["O", 0.6969, 0.8287, 0.5357], ["O", 0.1884, 0.6692, 0.8434], ["Y", 0.6007, 0.454, 0.5051], ["Y", 0.4559, 0.1569, 0.5238], ["Al", 0.6837, 0.0382, 0.0867], ["Y", 0.5082, 0.5847, 0.7559], ["O", 0.7546, 0.1482, 0.9684], ["O", 0.4315, 0.8386, 0.3474], ["O", 0.9206, 0.6895, 0.4975], ["O", 0.082, 0.4681, 0.9737], ["O", 0.7506, 0.3728, 0.1276], ["O", 0.4918, 0.2342, 0.8669], ["O", 0.1487, 0.5731, 0.5969], ["O", 0.0206, 0.2739, 0.2862], ["O", 0.9172, 0.9527, 0.3003], ["O", 0.1156, 0.3581, 0.7132], ["O", 0.1036, 0.9286, 0.5883], ["Y", 0.0759, 0.9122, 0.3933], ["Al", 0.8247, 0.6454, 0.3796], ["O", 0.6011, 0.267, 0.5887], ["O", 0.6841, 0.5236, 0.6848], ["Y", 0.2837, 0.4214, 0.6009], ["O", 0.5093, 0.7763, 0.805], ["O", 0.7445, 0.9225, 0.7711], ["O", 0.9205, 0.5508, 0.3018], ["O", 0.0099, 0.422, 0.4931], ["Y", 0.7267, 0.5426, 0.0163], ["Y", 0.9661, 0.1108, 0.1856], ["O", 0.3094, 0.0258, 0.4515], ["O", 0.058, 0.1726, 0.4996], ["O", 0.5416, 0.3776, 0.3399], ["O", 0.6168, 0.9236, 0.201], ["O", 0.7975, 0.3957, 0.8977], ["O", 0.975, 0.7819, 0.7491], ["O", 0.5804, 0.9914, 0.9616], ["O", 0.1295, 0.0386, 0.2566], ["O", 0.5283, 0.0008, 0.6735], ["O", 0.435, 0.6065, 0.2444], ["Al", 0.8078, 0.2858, 0.0109], ["Y", 0.0045, 0.4477, 0.1636], ["O", 0.9216, 0.5274, 0.7256], ["O", 0.3358, 0.2167, 0.2187], ["O", 0.0822, 0.7579, 0.2569], ["O", 0.2889, 0.9237, 0.7992], ["Y", 0.3636, 0.4219, 0.2836], ["O", 0.3301, 0.6664, 0.0412], ["Y", 0.7368, 0.9653, 0.3613], ["Al", 0.339, 0.8672, 0.4686], ["Y", 0.9251, 0.9393, 0.8628], ["Al", 0.3604, 0.2809, 0.804], ["O", 0.3677, 0.8137, 0.6088], ["O", 0.8246, 0.2913, 0.6811], ["O", 0.6827, 0.5955, 0.411], ["O", 0.0418, 0.8287, 0.9862], ["Al", 0.7965, 0.4287, 0.7455], ["O", 0.808, 0.9202, 0.0326], ["O", 0.3199, 0.8968, 0.1285], ["Y", 0.667, 0.2543, 0.2709], ["Y", 0.4458, 0.0128, 0.2357], ["O", 0.3197, 0.2115, 0.6728]]}, "structure_after_r2scan": {"lattice_angstrom": [[11.308, 0.031, 0.075], [0.031, 10.885, 0.16], [0.075, 0.16, 11.508]], "sites_fractional": [["Y", 0.1958, 0.1832, 0.3572], ["Y", 0.1707, 0.7704, 0.6688], ["O", 0.2567, 0.2729, 0.9206], ["Al", 0.4232, 0.8939, 0.7243], ["Al", 0.6731, 0.942, 0.6361], ["O", 0.3036, 0.3196, 0.4489], ["Y", 0.6307, 0.1198, 0.8255], ["Al", 0.7526, 0.2068, 0.5691], ["O", 0.181, 0.5059, 0.2608], ["O", 0.8012, 0.2738, 0.4338], ["Y", 0.2807, 0.7411, 0.2306], ["O", 0.3615, 0.446, 0.7813], ["Y", 0.066, 0.2843, 0.8875], ["Al", 0.9587, 0.2896, 0.4343], ["O", 0.7548, 0.0487, 0.5507], ["O", 0.9038, 0.6067, 0.0666], ["O", 0.7736, 0.1065, 0.2051], ["Y", 0.4123, 0.2399, 0.048], ["O", 0.0389, 0.0967, 0.8234], ["O", 0.7811, 0.6817, 0.8677], ["Y", 0.8229, 0.7053, 0.6652], ["Y", 0.2691, 0.5126, 0.9394], ["Y", 0.1434, 0.112, 0.6599], ["O", 0.5604, 0.1559, 0.1349], ["O", 0.5378, 0.5513, 0.9351], ["O", 0.6067, 0.6772, 0.0964], ["O", 0.4006, 0.4326, 0.0838], ["O", 0.2168, 0.7681, 0.4341], ["Y", 0.0824, 0.6007, 0.4028], ["O", 0.96, 0.2601, 0.0509], ["Y", 0.993, 0.6445, 0.8961], ["O", 0.4545, 0.5262, 0.5766], ["Al", 0.0374, 0.4605, 0.6361], ["O", 0.5738, 0.0935, 0.3771], ["Al", 0.4678, 0.5897, 0.0759], ["Y", 0.5864, 0.7234, 0.2809], ["Y", 0.2413, 0.8414, 0.9599], ["Y", 0.6416, 0.8156, 0.9368], ["O", 0.777, 0.7698, 0.2932], ["Y", 0.9203, 0.7861, 0.1564], ["O", 0.6897, 0.8074, 0.5635], ["O", 0.1902, 0.6756, 0.8456], ["Y", 0.6125, 0.4481, 0.5118], ["Y", 0.4587, 0.175, 0.5082], ["Al", 0.6801, 0.0359, 0.0872], ["Y", 0.5149, 0.5876, 0.7511], ["O", 0.7544, 0.1442, 0.9682], ["O", 0.4288, 0.8304, 0.3454], ["O", 0.9215, 0.6957, 0.4912], ["O", 0.0873, 0.4705, 0.9752], ["O", 0.7468, 0.372, 0.1239], ["O", 0.4903, 0.2393, 0.8694], ["O", 0.148, 0.5728, 0.598], ["O", 0.0137, 0.2782, 0.2881], ["O", 0.9147, 0.9532, 0.3033], ["O", 0.1156, 0.3421, 0.707], ["O", 0.1155, 0.9385, 0.5843], ["Y", 0.067, 0.9071, 0.4], ["Al", 0.8258, 0.6448, 0.3801], ["O", 0.6065, 0.2559, 0.5994], ["O", 0.6934, 0.5179, 0.6851], ["Y", 0.2905, 0.4283, 0.6018], ["O", 0.504, 0.7811, 0.8032], ["O", 0.7401, 0.9376, 0.7764], ["O", 0.9255, 0.5591, 0.297], ["O", 0.9987, 0.427, 0.4957], ["Y", 0.7271, 0.5419, 0.0086], ["Y", 0.9669, 0.1103, 0.1915], ["O", 0.3235, 0.0309, 0.4393], ["O", 0.0512, 0.1743, 0.4984], ["O", 0.5282, 0.3504, 0.3714], ["O", 0.6126, 0.9225, 0.2029], ["O", 0.8047, 0.3908, 0.8972], ["O", 0.978, 0.7893, 0.7502], ["O", 0.5765, 0.9958, 0.965], ["O", 0.1278, 0.036, 0.2648], ["O", 0.5293, 0.0059, 0.6722], ["O", 0.4367, 0.6019, 0.2358], ["Al", 0.809, 0.2811, 0.0145], ["Y", 0.0077, 0.4512, 0.1623], ["O", 0.9287, 0.519, 0.7284], ["O", 0.3344, 0.2163, 0.2227], ["O", 0.0828, 0.7589, 0.2574], ["O", 0.2871, 0.9315, 0.7937], ["Y", 0.3641, 0.4168, 0.281], ["O", 0.3317, 0.6715, 0.0399], ["Y", 0.7342, 0.9651, 0.3591], ["Al", 0.3385, 0.866, 0.4656], ["Y", 0.9182, 0.9438, 0.869], ["Al", 0.361, 0.2816, 0.8024], ["O", 0.3657, 0.8163, 0.6067], ["O", 0.8232, 0.275, 0.6857], ["O", 0.6862, 0.5811, 0.3963], ["O", 0.0404, 0.8303, 0.9884], ["Al", 0.803, 0.4182, 0.7467], ["O", 0.8014, 0.9128, 0.0361], ["O", 0.3184, 0.9064, 0.1257], ["Y", 0.6632, 0.2569, 0.2696], ["Y", 0.4429, 0.0153, 0.2443], ["O", 0.3275, 0.2187, 0.6695]]}, "run_times": ["r²SCAN and HSE06 on the channel's crystal in our DFT code (4 atoms): 11 s on 16 vCPUs (Intel Xeon).", "melt, quench and vibrations of the glass with PET-MAD, 6 runs (100 atoms): 963 to 3,438 s each on 4 vCPUs (AMD EPYC, Intel Xeon).", "r²SCAN relaxation of the glass in our DFT code, 6 runs (100 atoms): 77 to 180 s each on 16 vCPUs (AMD EPYC, Intel Xeon).", "levels of the glass in our DFT code, once with HSE06 and twice with dielectric-dependent PBE0, 6 runs (100 atoms): 174 to 291 s each on 16 vCPUs (AMD EPYC, Intel Xeon).", "melt and quench of the insulator on the channel with PET-MAD, 10 runs (287 atoms): 664 to 2,624 s each on 16 vCPUs (AMD EPYC, Intel Xeon).", "r²SCAN relaxation of the stack in our DFT code, 10 runs (377 atoms): 373 to 701 s each on 16 vCPUs (AMD EPYC, Intel Xeon)."]}